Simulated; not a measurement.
{"formula": "Sr2MoO4", "space_group": "Pbca", "property": "effective masses", "method": {"name": "r²SCAN+U without spin–orbit coupling or phonons, as the bare bands' conductivity masses, averaged over each edge's carriers at 300 K", "program": "The DFT code and BoltzTraP2 26.3.1", "known_error": "We have no test on magnets, whose masses depend strongly on the functional and the U."}, "notes": ["A carrier's mass is the harmonic mean over directions.", "The distance to the next band is the least at one k-point, among the states within 0.1 eV of the edge.", "The moments are held in their order, which a real crystal may have lost at 300 K. Another order, even of nearly the same energy, can halve or double a heavy mass.", "Values are capped at 50 mₑ. A heavier mass is only rough, and the interpolation's noise can make it far too light.", "These masses can depend strongly on the U, and with the same U two codes differed by a quarter in one of our tests. Real carriers in such a crystal may hop as small polarons, which are left out.", "Coordinates of k are in the reciprocal axes of the conventional cell.", "The remaining notes are on the crystal's structure and ground state.", "The crystal's structure is within 0.1 Å of space group Cmce.", "The gap in r²SCAN+U may be too narrow, but a U on Mo or W can also open a gap in a crystal that is really a metal.", "r²SCAN+U can choose the wrong magnetic order, or give one to a crystal that really has none."], "caution": "The crystal's structure or ground state is in some doubt; see the notes after the results.", "structure": {"cell": {"a": 5.646, "b": 12.471, "c": 5.756}, "sites": [["Sr", "8c", -0.0004, 0.1442, 0.4887], ["Mo", "4a", 0, 0, 0], ["O", "8c", -0.0011, 0.6621, 0.4638], ["O", "8c", 0.2452, 0.5112, 0.7448]], "relaxed_in": "r²SCAN+U (U = 2.7 eV on Mo)", "starting_structure": "a calculated one from the Alexandria database"}, "values": {"electron_mass_mₑ": 3.0, "electron_masses_by_direction_mₑ": {"along b": 1.6, "along c": 5.0, "along a": 5.0}, "electron_density_of_states_mass_mₑ": 3.4, "effective_density_of_conduction_states_at_300_K_per_cm3": 1.6e+20, "conduction_bottom_at": "Γ", "distance_to_the_next_conduction_band_of_its_spin_eV": 0.1, "hole_mass_mₑ": 1.7, "hole_masses_by_direction_mₑ": {"along a": 1.1, "along c": 1.2, "along b": "over 50"}, "hole_density_of_states_mass_mₑ": 3.9, "effective_density_of_valence_states_at_300_K_per_cm3": 2e+20, "valence_top_at": "zone-boundary point k = (0.5, 0.5, 0.5)", "distance_to_the_next_valence_band_of_its_spin_eV": 0.0}, "ground_state": {"method": "r²SCAN+U", "program": "dft", "energy_above_hull_meV_per_atom": 0, "magnetic_order": "antiferromagnetic"}, "notes_on_the_results": {"notes": ["Holes, whose edge lies at the zone-boundary point k = (0.5, 0.5, 0.5): 1.14 mₑ along a, 1.16 along c and 1000 along b, with a harmonic mean of 1.72. Their density-of-states mass, with all bands and valleys, is 3.93 mₑ. Two bands of one spin meet at the edge.", "The remaining notes are on the crystal's structure and ground state.", "Against the structure on which the magnetic orders were first compared, the lowest one's relaxation strains the crystal by up to 1.9% and shifts atoms by up to 0.06 Å."]}, "run_times": {"this_property": ["r²SCAN+U single point with band energies, 7 runs (28 atoms, 100 k-points, spin-polarised): from 44 s (bands at 1 k-point) to 1.7 min (bands at 320 k-points) on 16 vCPUs (AMD EPYC), summing to 9.1 min.", "BoltzTraP2, band interpolation and Boltzmann transport (28 atoms, 12 bands, 670 irreducible k-points): 28 s on 4 vCPUs (AMD EPYC).", "Together these used 2.4 vCPU-hours."]}}